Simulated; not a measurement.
{"formula": "Mn2Au6Ga", "space_group": "P4_2/mnm", "property": "orbital make-up of the electronic states", "method": {"name": "r²SCAN, with Löwdin's projections of the states", "program": "our DFT code", "known_error": "In our tests on 61 crystals, our DFT code and VASP agreed within 0.05 eV on a centre and 1 point on a share nine times in ten, but another choice of orbitals often changes a share by 10 to 60% of itself, and typically moves a centre by 0.1 eV, or by 0.3 for an early metal's d and 0.7 for a metal's p."}, "notes": ["Our DFT code projects the states on free atoms' orbitals, made orthogonal by Löwdin's method, and our own script averages over energy, so counts and shares are approximate.", "A shell's centre is the mean energy of the middle 80% of its filled states, over all its element's atoms, and its marks are the means around their 10% and 90% points. Its count includes its share of the bonds, so a formally empty shell has one too.", "Energies are from the Fermi level, and states are counted down to −12 eV, or −17 for Ga 4s and Ga 4p. A shell may have gaps between its marks, so its centre is a mean and needn't be a level. Weight in a distant band can pull a mark far out, and the centre too.", "Densities of states are of both spins, and are converged to about 5%, except beside narrow peaks and in dips. Those at the Fermi level are averaged over about 0.1 eV, so beside a steep edge they take in its tail.", "These states are calculated without spin–orbit coupling, which would split Au 5d.", "The remaining notes are on the crystal's structure and ground state.", "r²SCAN can give a metal moments that are too large, or that the real one lacks, and can choose the wrong order."], "caution": "Some of these results are doubtful; see the notes after them.", "values": {"filled_shells": {"Mn 3d": {"electrons_per_atom": 5.5, "centre_eV": -3.55, "lower_mark_eV": -5.7, "upper_mark_eV": -2.0}, "Au 5d": {"electrons_per_atom": 9.7, "centre_eV": -4.95, "lower_mark_eV": -6.7, "upper_mark_eV": -3.0}, "Ga 4s": {"electrons_per_atom": 1.4, "centre_eV": -7.21, "lower_mark_eV": -10.0, "upper_mark_eV": -1.3}, "Ga 4p": {"electrons_per_atom": 2.7, "centre_eV": -4.39, "lower_mark_eV": -7.7, "upper_mark_eV": -0.6}}, "states_at_the_fermi_level_per_eV_per_atom": 0.32, "mean_states_per_eV_per_atom_in_ranges_from_the_fermi_level": {"−1.5 to 0 eV": 0.31, "−0.3 to 0 eV": 0.3, "0 to 0.3 eV": 0.3, "0 to 1.5 eV": 0.38}, "shares_at_the_fermi_level_percent": {"Mn 3d": 23, "Ga 4p": 17, "Au 5d": 16, "Ga 4s": 3, "the rest": 40}, "states_at_the_fermi_level_per_eV_per_atom_of_its_element": {"Mn 3d": 0.33, "Au 5d": 0.078, "Ga 4s": 0.088, "Ga 4p": 0.5}}, "structure": {"cell": {"a": 8.452, "c": 4.22}, "sites": [["Mn", "4f", 0.3065, 0.3065, 0], ["Au", "4g", 0.3639, 0.6361, 0], ["Au", "8i", 0.0218, 0.6745, 0], ["Ga", "2a", 0, 0, 0]], "relaxed_in": "r²SCAN", "starting_structure": "a calculated one from the Alexandria database"}, "ground_state": {"method": "r²SCAN", "program": "our DFT code", "energy_above_hull_meV_per_atom": 31, "magnetic_order": "ferromagnetic", "kind_of_order_is_decided_in_this_method": false}, "notes_on_the_results": {"notes": ["Within 1.5 eV of the Fermi level the density of states, per eV and atom and averaged over about 0.1 eV, is highest (0.53) at the upper end of that range. Within 1.5 eV of the Fermi level it is lowest (0.25) at +0.30 eV.", "The rest of the states lies in shells that aren't named, such as most elements' outer s, or in no orbital, as between the atoms. At the Fermi level it is so large that the named shells are a poor description. Most metals' empty p shells aren't projected on, so their neighbours' counts and shares take in part of that weight.", "The remaining notes are on the crystal's structure and ground state.", "The magnetic order is undecided, since the lowest states are too close to rank with confidence."]}, "run_times": {"this_property": ["Our DFT code, r²SCAN single point with density of states (18 atoms, 225 k-points, 1,024-point k-mesh for the density of states, spin-polarised): 58 s on 16 vCPUs (AMD EPYC)."]}}